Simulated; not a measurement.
{"formula": "Ca3GeO", "space_group": "Pm-3m", "property": "spin–orbit splittings at the band edges", "method": {"name": "r²SCAN with spin–orbit coupling", "program": "dft", "known_error": "In our tests on 11 semiconductors with no atom heavier than tellurium, r²SCAN's split-off energies were typically 5% under the measured ones (in Carrier and Wei, arXiv:cond-mat/0403409), while its gaps are usually too narrow, and its spin splittings have had only one test against measurement (Sakano et al., arXiv:1205.3005)."}, "notes": ["The bands, and so the gap, were made self-consistent with spin–orbit coupling, with no atom moved.", "The crystal has an inversion, which with time reversal keeps every level twofold, so no band's spins are split.", "The remaining notes are on the crystal's structure and ground state.", "A measured crystal that otherwise matches it is reported with a distortion to a lower symmetry, which the calculated one lacks."], "caution": "Some of these results are doubtful; see the notes after them.", "values": {"r²SCAN_gap_without_the_coupling_eV": 0.24, "r²SCAN_gap_with_the_coupling_eV": 0.18, "valence_top_at": "Γ", "conduction_bottom_at": "Γ", "valence_split_off_energy_eV": 0.16, "valence_spin_splitting_meV": 0, "valence_spin_splitting_coefficient_α_eV_Å": 0, "conduction_spin_splitting_meV": 0, "conduction_spin_splitting_coefficient_α_eV_Å": 0}, "measured": ["Measured on Ca3GeO (Imma): band gap 0.8 eV (powder, diffuse reflectance).", "Measured on Ca3GeO (Imma): optical gap 0.8 eV (from a Tauc plot for a direct gap, at room temperature, by diffuse reflectance, on a pressed powder)."], "structure": {"cell": {"a": 4.704}, "sites": [["Ca", "3c", 0, 0.5, 0.5], ["Ge", "1a", 0, 0, 0], ["O", "1b", 0.5, 0.5, 0.5]], "relaxed_in": "r²SCAN", "starting_structure": "a calculated one from the Materials Project"}, "ground_state": {"method": "r²SCAN", "program": "dft", "energy_above_hull_meV_per_atom": 0, "magnetic_order": "none"}, "notes_on_the_results": {"notes": ["In so narrow a gap the coupling may have inverted the bands, which this calculation doesn't check.", "Without the coupling, the valence edge at Γ is a threefold level. With it, the edge there is fourfold, counting spins, and a twofold level lies 159 meV lower, which is the split-off energy.", "Without the coupling, the conduction edge isn't a threefold level that lies clear of the other bands, so it gets no split-off energy.", "The remaining notes are on the crystal's structure and ground state.", "In r²SCAN, a gap as narrow as this crystal's is often half the real one, or less."]}, "run_times": {"this_property": ["r²SCAN+SOC single point with band energies (5 atoms, 128 k-points, with a search for the band edges): 8 s on 16 vCPUs (AMD EPYC)."]}}